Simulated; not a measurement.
{"formula": "Zr2Cr2Mn15", "space_group": "Cm", "property": "relaxed structure and formation energy", "method": {"name": "r²SCAN", "program": "dft", "known_error": "On magnetic metals in our tests, it missed measured formation enthalpies by 0.08 eV per atom and volumes by 2% on average. Its competing phases and elements may have used any of our builds. Put on one zero, their energies agreed within 0.13 meV per atom in nine of ten, but about one magnetic run in fifty ended in another state."}, "notes": ["A learned potential took the relaxation's first steps, and DFT finished it. No distortion of lower symmetry was looked for, except any that an order of spins or orbitals brings, so the crystal may be unstable against one.", "The hull is built from a list of measured and predicted phases of these elements, in the same method. Most of those were relaxed by a learned potential and then loosely by DFT, which in a few left the potential's cell as it was.", "In our tests the cohesive energies of 22 transition metals missed by 0.4 eV per atom on average, and a compound carries its elements' errors in proportion.", "The states at the Fermi level are averaged over about 0.1 eV.", "A label such as Zr1 counts that element's sites, in the structure's order.", "Our list of phases has no other structure of this formula, so none was compared.", "r²SCAN puts the magnetic metals Cr, Fe and Co too low in energy beside many of their compounds, so one that has been made can seem unstable, most of all where that element is among its competing phases. In our tests, the formation energies of CoSb, Co₂P, Zr₂Co, HfCo₂, FeGe, FeSi and Cr₃Si lay about 0.1 to 0.2 eV per atom above measured ones, but those of Pt's alloys with Cr or Fe (CrPt₃, FePt, FePt₃ and Fe₃Pt) lay about as far below.", "A non-collinear magnetic order, of which none was calculated, may be lower.", "r²SCAN can give a metal moments that are too large, or that the real one lacks, and can choose the wrong order.", "r²SCAN's large moments on Mn made several metals' volumes over 5% too large in our tests."], "values": {"formation_energy_eV_per_atom": 0.034, "energy_above_hull_meV_per_atom": 88, "cohesive_energy_eV_per_atom": 3.48, "band_gap_eV": 0.0, "states_at_fermi_level_per_eV_per_atom": 0.49, "unenhanced_sommerfeld_coefficient_mJ_per_K2_per_mol_of_atoms": 1.15, "density_g_per_cm3": 6.32, "volume_Å3_per_atom": 15.36, "magnetic_order": "antiferromagnetic", "kind_of_order_is_decided_in_this_method": true, "net_moment_μB_per_formula_unit": 0.0, "dimensions_of_bonding": 3, "is_polar": true, "nearest_neighbours_Å": {"Mn–Mn": 2.45, "Cr–Mn": 2.55, "Cr–Cr": 2.58, "Zr–Mn": 3.0}, "neighbours": {"Zr1 and Zr2": "18 Mn at 3.00 to 3.77 Å, 1 Cr at 3.23 to 3.29 Å and 1 Zr at 3.76 Å", "Cr1": "12 Mn at 2.55 to 3.08 Å, 1 Cr at 2.58 Å and 1 Zr at 3.23 Å", "Cr2": "1 Cr at 2.58 Å, 12 Mn at 2.70 to 3.25 Å and 1 Zr at 3.29 Å", "Mn1 and Mn6": "8 Mn at 2.51 to 2.74 Å, 1 Cr at 2.65 to 2.70 Å and 3 Zr at 3.00 to 3.46 Å", "Mn2": "8 Mn at 2.46 to 2.69 Å, 2 Cr at 2.55 and 2.70 Å and 1 Zr at 3.21 Å", "Mn3": "8 Mn at 2.47 to 2.82 Å, 1 Cr at 2.98 Å and 3 Zr (1 at 3.12, 1 at 3.27 and 1 at 3.41 Å)", "Mn4": "8 Mn at 2.46 to 2.76 Å, 1 Cr at 2.86 Å and 3 Zr (1 at 3.03, 1 at 3.32 and 1 at 3.36 Å)", "Mn5 and Mn9": "8 Mn at 2.45 to 2.76 Å, 2 Cr at 2.84 to 2.92 Å and 2 Zr at 3.05 to 3.20 Å", "Mn7": "8 Mn at 2.53 to 2.82 Å, 1 Cr at 3.08 Å and 2 Zr at 3.10 and 3.11 Å", "Mn8": "8 Mn at 2.45 to 2.65 Å, 2 Cr at 2.75 Å and 1 Zr at 3.43 Å"}, "lowest_mixture_of_other_formulas": [{"formula": "Mn", "share_of_atoms": 0.579}, {"formula": "ZrMn2", "space_group": "P6_3/mmc", "share_of_atoms": 0.316, "formation_energy_eV_per_atom": -0.171, "structure_is_from": "the Materials Project"}, {"formula": "Cr", "share_of_atoms": 0.105}], "energy_above_that_mixture_meV_per_atom": 88}, "structure": {"cell": {"a": 9.944, "b": 8.902, "c": 6.678, "beta": 99.18}, "sites": [["Zr", "2a", 0, 0, 0], ["Zr", "2a", 0.2946, 0, 0.71], ["Cr", "2a", 0.5349, 0, 0.4374], ["Cr", "2a", 0.7251, 0, 0.2169], ["Mn", "2a", 0.2902, 0, 0.211], ["Mn", "2a", 0.6208, 0, 0.8176], ["Mn", "2a", 0.9936, 0, 0.4883], ["Mn", "4b", 0.0398, 0.2481, 0.7035], ["Mn", "4b", 0.1523, 0.2097, 0.3554], ["Mn", "4b", 0.2343, 0.2483, 0.9942], ["Mn", "4b", 0.2931, 0.3476, 0.6639], ["Mn", "4b", 0.3927, 0.2624, 0.346], ["Mn", "4b", 0.4825, 0.1543, 0.0552]], "relaxed_in": "r²SCAN", "before_relaxation": {"source": "a calculated one from the Alexandria database", "space_group": "R-3m", "cell": {"a": 8.137, "c": 12.181}, "sites": [["Zr", "6c", 0, 0, 0.3428], ["Cr", "6c", 0, 0, 0.0921], ["Mn", "9d", 0.5, 0, 0.5], ["Mn", "18f", 0.2962, 0, 0], ["Mn", "18h", 0.1639, 0.8361, 0.4894]]}}, "notes_on_the_results": {"notes": ["The crystal's relaxation began in space group R-3m with 19 atoms in the primitive cell, and didn't keep that symmetry.", "The formation energy is relative to ω-Zr (lower in r²SCAN than its usual form), antiferromagnetic bcc Cr and antiferromagnetic δ-Mn (lower in r²SCAN than its usual form)."]}, "run_times": {"relaxation_and_ground_state": ["The learned potential PET-OMat, first guess at the structure, which DFT may not use (19 atoms): 11 s on 4 vCPUs (Intel Xeon).", "r²SCAN single point, 4 runs (19 atoms, spin-polarised): from 17 s (175 k-points, light settings) to 5.6 min (200 k-points, light settings) on 16 vCPUs, summing to 9.0 min.", "r²SCAN relaxation, 12 runs (spin-polarised): from 26 s (19 atoms, 128 k-points, 3 steps) to 5.3 min (19 atoms, 175 k-points, 11 steps) on 16 vCPUs, summing to 36 min.", "r²SCAN single point, 115 runs (spin-polarised): from 8 s (19 atoms, 175 k-points, light settings) to 5.4 min (38 atoms, 200 k-points) on 16 vCPUs, summing to 2.1 h.", "r²SCAN single point with band energies (38 atoms, 144 k-points, bands at 114 k-points, spin-polarised): 10 min on 16 vCPUs (Intel Xeon).", "Together these used 48 vCPU-hours."]}}